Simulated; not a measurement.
{"series": "Core levels after a step on hydroxylated wurtzite ZnO(10-10), with 3.0 terminal OH, 3.0 bridging OH and 3.0 H₂O per nm²: MCl₃ binds at O–H and loses Cl as HCl", "what_changes": "the central atom M", "about": "These values are gathered from the members' own records, and the series may have further members that aren't given here. A pair of members is compared in the methods that have both. The methods disagree on it if two put it in opposite orders, each by more than any stated margin, and it's otherwise too close to tell if one is within that margin. Signs are counted likewise. A percentage is null where the mean size is within the margin. Agreement between methods doesn't show that they're right.", "quantities": [{"quantity": "Cl 2p3/2 binding energy from the clean face's vacuum level, in eV", "methods_and_checks": ["Plane-wave PAW DFT in VASP 6.6.1, as the difference of total energies with and without a core hole, corrected on a surface for the hole's periodic images. Each functional takes the same structure, which r²SCAN+rVV10 in our DFT code relaxed, mostly from a learned potential's proposal. Each element's binding energies are tied to one measured line, so the functionals' agreement on their size shows little, and it's their changes between members that test them. The runs have a frozen core, and on our test molecules r²SCAN's 2p shifts of Al, Si, P and S were on average 6 to 7% larger than all-electron PySCF's, by up to 0.6 eV, and some metals' were off by as large a share or more. A small shift whose initial- and final-state parts nearly cancel can be off by a larger one. A member with unlike atoms of an element gives the sort that its note names. Unless the quantity names an element, that atom can be of another element from one member to the next, as the one that binds comes first. Outside metals each face has its own zero, its vacuum level, so a change of binding energy between faces includes that of their potentials, and spectra wouldn't show it as it stands. Members can differ in their site and coverage, and their own records have the known errors."], "members": [{"member": "Al (monomer)", "note": "2p3/2 of Cl in AlCl2, bonded to Al; its own record has a doubt; its sort is unchecked against measurements", "r²SCAN": 203.63, "HSE06": 203.67, "PBEsol": 203.59}, {"member": "B", "note": "2p3/2 of Cl in BCl2, bonded to B; its own record has a doubt; its sort is unchecked against measurements", "r²SCAN": 203.7, "HSE06": 203.75, "PBEsol": 203.66}], "agreement": {"margin": 0.1, "all methods": {"on_each_member's_sign": {"agree": 2, "disagree": 0}, "on_each_pair's_order": {"agree": 0, "disagree": 0, "too_close_to_tell": 1}}, "HSE06 against r²SCAN": {"on_each_member's_sign": {"agree": 2, "disagree": 0}, "on_each_pair's_order": {"agree": 0, "disagree": 0, "too_close_to_tell": 1}, "mean_difference": 0.045, "mean_absolute_difference_as_percent_of_the_mean_size": 0.0, "mean_absolute_difference_in_changes_between_members_as_percent_of_their_mean_size": null}, "PBEsol against r²SCAN": {"on_each_member's_sign": {"agree": 2, "disagree": 0}, "on_each_pair's_order": {"agree": 0, "disagree": 0, "too_close_to_tell": 1}, "mean_difference": -0.04, "mean_absolute_difference_as_percent_of_the_mean_size": 0.0, "mean_absolute_difference_in_changes_between_members_as_percent_of_their_mean_size": null}}}, {"quantity": "shift from the substrate's own line, of a surface atom that the species has changed, in eV", "methods_and_checks": ["Plane-wave PAW DFT in VASP 6.6.1, as the difference of total energies with and without a core hole, corrected on a surface for the hole's periodic images. Each functional takes the same structure, which r²SCAN+rVV10 in our DFT code relaxed, mostly from a learned potential's proposal. Each element's binding energies are tied to one measured line, so the functionals' agreement on their size shows little, and it's their changes between members that test them. The runs have a frozen core, and on our test molecules r²SCAN's 2p shifts of Al, Si, P and S were on average 6 to 7% larger than all-electron PySCF's, by up to 0.6 eV, and some metals' were off by as large a share or more. A small shift whose initial- and final-state parts nearly cancel can be off by a larger one. A member with unlike atoms of an element gives the sort that its note names. Unless the quantity names an element, that atom can be of another element from one member to the next, as the one that binds comes first. Outside metals each face has its own zero, its vacuum level, so a change of binding energy between faces includes that of their potentials, and spectra wouldn't show it as it stands. Members can differ in their site and coverage, and their own records have the known errors."], "members": [{"member": "Al (monomer)", "note": "1s of surface O bonded to H and Zn, and to Al of the species; its own record has a doubt; its sort is unchecked against measurements", "r²SCAN": 1.37, "HSE06": 1.4, "PBEsol": 1.22}, {"member": "B", "note": "1s of surface O bonded to 3 Zn, and to B of the species; its own record has a doubt; its sort is unchecked against measurements", "r²SCAN": 1.29, "HSE06": 1.34, "PBEsol": 1.22}], "agreement": {"margin": 0.1, "all methods": {"on_each_member's_sign": {"agree": 2, "disagree": 0}, "on_each_pair's_order": {"agree": 0, "disagree": 0, "too_close_to_tell": 1}}, "HSE06 against r²SCAN": {"on_each_member's_sign": {"agree": 2, "disagree": 0}, "on_each_pair's_order": {"agree": 0, "disagree": 0, "too_close_to_tell": 1}, "mean_difference": 0.04, "mean_absolute_difference_as_percent_of_the_mean_size": 3.0, "mean_absolute_difference_in_changes_between_members_as_percent_of_their_mean_size": null}, "PBEsol against r²SCAN": {"on_each_member's_sign": {"agree": 2, "disagree": 0}, "on_each_pair's_order": {"agree": 0, "disagree": 0, "too_close_to_tell": 1}, "mean_difference": -0.11, "mean_absolute_difference_as_percent_of_the_mean_size": 8.3, "mean_absolute_difference_in_changes_between_members_as_percent_of_their_mean_size": null}}}]}